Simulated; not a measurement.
{"formula": "Pd7AgSe2", "space_group": "I4/mmm", "property": "electric field gradients and quadrupole couplings", "method": {"name": "r²SCAN", "program": "dft", "known_error": "In our tests on 74 crystals, 83 quadrupole couplings of various elements lay typically 10% from the measured ones, and within 25% four times in five, though small ones can be far off."}, "notes": ["The gradients are for atoms at rest. Vzz is the tensor's principal value of largest size. A site's number counts its element's sites in the structure's order."], "caution": "Some of these results are doubtful; see the notes after them.", "values": {"sites": {"Pd1": {"Vzz_1e21_V_per_m2": null}, "Pd2": {"Vzz_1e21_V_per_m2": null}, "Pd3": {"Vzz_1e21_V_per_m2": null}, "Ag": {"Vzz_1e21_V_per_m2": 0.08, "asymmetry": 0.0, "Vzz_axis": "along c"}, "Se": {"Vzz_1e21_V_per_m2": null}}}, "structure": {"cell": {"a": 4.028, "c": 20.608}, "sites": [["Pd", "2a", 0, 0, 0], ["Pd", "4d", 0, 0.5, 0.25], ["Pd", "8g", 0, 0.5, 0.0963], ["Ag", "2b", 0, 0, 0.5], ["Se", "4e", 0, 0, 0.1691]], "relaxed_in": "r²SCAN", "starting_structure": "a calculated one from the Alexandria database"}, "ground_state": {"method": "r²SCAN", "program": "dft", "energy_above_hull_meV_per_atom": 62, "magnetic_order": "none"}, "notes_on_the_results": {"notes": ["In 10²¹ V/m², Vzz comes out as +0.38 (asymmetry 0.00) at Pd1, +0.54 (asymmetry 0.00) at Pd2 and −3.92 (asymmetry 0.05) at Pd3. That isn't given as a value, since it's what is left of large parts that cancel, on which our codes have disagreed.", "In 10²¹ V/m², Vzz comes out as −0.84 (asymmetry 0.00) at Se. That isn't given as a value, since it changes much with the k-points.", "At Ag, a coarser mesh of k-points changes the gradient by 42%.", "By Löwdin's projections, Ag's d orbitals hold 9.86 electrons, and dxy + dx²−y² − (dxz + dyz)/2 − dz² is 0.00, with z along the axis of Vzz. These counts move charge from anions to cations, so they compare only between sites with like neighbours, and to about 0.03 electron. A positive imbalance makes Vzz more positive, but uneven p orbitals, which aren't counted, often outweigh it."]}, "run_times": {"this_property": ["r²SCAN single point with electric field gradients (10 atoms, 2,700 k-points): 13 s on 16 vCPUs (AMD EPYC).", "r²SCAN single point with electric field gradients (10 atoms, 1,152 k-points): 50 s on 4 vCPUs (Intel Xeon).", "r²SCAN single point (10 atoms, 576 k-points): 40 s on 4 vCPUs (Intel Xeon).", "Together these used 9.5 vCPU-minutes."]}}